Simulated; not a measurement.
{"formula": "Gd3CoAl3Ge2", "space_group": "P-62m", "property": "Bader charges", "method": {"name": "r²SCAN, with Bader's analysis of the density", "program": "our DFT code", "known_error": "In our tests on over 100 crystals, our DFT code's and VASP's mean charges of an element differed by 0.01 e in the median, and by about 0.3 e at most, in perchlorates, where our DFT code's match a calculation with all the electrons."}, "notes": ["A Bader charge is not an oxidation state: in a salt it's usually smaller, and in an alloy it also counts how the atoms share the space.", "Our own script averages the atoms' charges, and gives any maximum of the density on a bond between two like atoms of a non-metal or metalloid to those atoms.", "Electrons between the atoms, as in an electride, count as an atom's unless the density has a maximum there.", "The remaining notes are on the crystal's structure and ground state.", "r²SCAN can give a metal moments that are too large, or that the real one lacks, and can choose the wrong order."], "values": {"mean_charges_e": {"Gd": 1.39, "Co": -2.1, "Al": 0.67, "Ge": -2.04}, "mean_basin_volumes_Å3": {"Gd": 17.9, "Co": 23.0, "Al": 14.2, "Ge": 28.6}}, "structure": {"cell": {"a": 6.959, "c": 4.207}, "sites": [["Gd", "3f", 0.4013, 0, 0], ["Co", "1a", 0, 0, 0], ["Al", "3g", 0.774, 0, 0.5], ["Ge", "2d", "1/3", "2/3", 0.5]], "relaxed_in": "r²SCAN", "starting_structure": "a calculated one from the Open Quantum Materials Database"}, "ground_state": {"method": "r²SCAN", "program": "our DFT code", "energy_above_hull_meV_per_atom": 0, "magnetic_order": "antiferromagnetic"}, "run_times": {"this_property": ["Our DFT code, r²SCAN single point with Bader charges (18 atoms, 294 k-points, spin-polarised): 84 s on 16 vCPUs (AMD EPYC)."]}}